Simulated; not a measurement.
{"formula": "NaCuThS3", "space_group": "Cmcm", "property": "spin–orbit splittings at the band edges", "method": {"name": "r²SCAN with spin–orbit coupling", "program": "dft", "known_error": "In our tests on 11 semiconductors with no atom heavier than tellurium, r²SCAN's split-off energies were typically 5% under the measured ones (in Carrier and Wei, arXiv:cond-mat/0403409), while its gaps are usually too narrow, and its spin splittings have had only one test against measurement (Sakano et al., arXiv:1205.3005)."}, "notes": ["The bands, and so the gap, were made self-consistent with spin–orbit coupling, with no atom moved.", "The crystal has an inversion, which with time reversal keeps every level twofold, so no band's spins are split.", "Coordinates of k are in the reciprocal axes of the conventional cell.", "The remaining notes are on the crystal's structure and ground state.", "r²SCAN puts Cu's and Ag's filled d levels too high, so such a compound's gap is typically 0.6 to 1.1 eV too narrow, and can close."], "structure": {"cell": {"a": 4.023, "b": 12.771, "c": 10.606}, "sites": [["Na", "4c", 0, 0.2502, 0.25], ["Cu", "4c", 0, 0.5267, 0.25], ["Th", "4a", 0, 0, 0], ["S", "4c", 0, 0.9227, 0.25], ["S", "8f", 0, 0.3646, 0.5771]], "relaxed_in": "r²SCAN", "starting_structure": "a calculated one from the Alexandria database"}, "values": {"r²SCAN_gap_without_the_coupling_eV": 2.19, "r²SCAN_gap_with_the_coupling_eV": 2.16, "valence_top_at": "Γ", "conduction_bottom_at": "zone-boundary point k = (0, 1, 0)", "valence_spin_splitting_meV": 0, "valence_spin_splitting_coefficient_α_eV_Å": 0, "conduction_spin_splitting_meV": 0, "conduction_spin_splitting_coefficient_α_eV_Å": 0}, "ground_state": {"method": "r²SCAN", "program": "dft", "energy_above_hull_meV_per_atom": 4, "magnetic_order": "none"}, "notes_on_the_results": {"notes": ["Without the coupling, neither edge is a threefold level that lies clear of the other bands, so no split-off energy is given."]}, "run_times": {"this_property": ["r²SCAN+SOC single point with band energies (12 atoms, 48 k-points, with a search for the band edges over many further k-points): 17 s on 16 vCPUs (Intel Xeon)."]}}